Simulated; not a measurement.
{"formula": "EuS", "space_group": "Fm-3m", "property": "a calculation that gave no result", "of": "the optical frequencies, with the atoms that move in each", "method": {"name": "lattice dynamics at Γ, starting from the crystal as relaxed in LAK", "program": "VASP 6.6.1", "in_general": "The harmonic frequencies at the zone centre of the primitive cell are calculated in the ground state's own method and magnetic order, for a metal or an insulator. They leave out the longitudinal shift, anharmonicity and the rest of the zone, so they can't show that a crystal is stable. Against 15 or more crystals' measurements, r²SCAN's and HSE06's highest frequency was typically 2 or 3% off, more if soft. Our DFT code gives the force constants, or VASP the forces on displaced atoms, from which our own scripts take them. The scripts impose the crystal's symmetry and the acoustic sum rule, and find the modes."}, "notes": ["Its times may leave out other runs that it had begun."], "structure": {"cell": {"a": 5.956}, "sites": [["Eu", "4a", 0, 0, 0], ["S", "4b", 0.5, 0.5, 0.5]], "relaxed_in": "LAK", "starting_structure": "a measured one from the Crystallography Open Database"}, "notes_on_the_results": {"notes": ["The electrons settled in another magnetic state."]}, "run_times": {"this_calculation": ["VASP, LAK forces in one displaced cell for Γ phonons (2 atoms, 16×16×16 k-mesh, spin-polarised): 13 min on 16 vCPUs (AMD EPYC)."]}}